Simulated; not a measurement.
{"material": "amorphous Si₅₁Al₄₉ oxynitride with 51% N", "family": "silicate glasses and oxynitrides", "design": {"base": "Al", "second": "Si", "second_percent": 51, "third": null, "third_percent": 0, "fourth": null, "fourth_percent": 0, "nitrogen": 51}, "nominal_atomic_percent": {"Al": 20.43, "N": 29.74, "O": 28.57, "Si": 21.26}, "method": "One cell of this glass, which learned potentials quenched from the melt and DFT then relaxed. One cell's values scatter about the glass's. Springs kept the hot anions from pairing. So fast a quench leaves more disorder than a real glass has, and the composition may really crystallise or unmix. VASP then calculated the cells in r²SCAN+rVV10 at one k-point, without spin. A cell counts as relaxed if no force is over 0.15 eV/Å. A learned potential proposes how the ions follow a strain or a field, and directions in which it slides are pinned. That can leave one cell's modulus a fifth too high. The moduli are Voigt's averages, an upper bound. Neighbours are counted within 1.32 times the cation's usual distance to its three nearest anions, and their means are over the cations. The mean bond length averages each kind of bond's median. The formation energy is from the elements' crystals and molecules, whose runs had their own cutoff and k-meshes, with no correction. The electrons' responses are plain r²SCAN's. The spectrum is of independent electrons on a finer mesh, with the empty bands raised by HSE06's shift. Tauc's line is fitted where α is 30,000 to 200,000 per cm, and no gap is given where it ends well below the cells' lowest transitions. The index is at 633 nm, from ε∞ in a finite field, with that spectrum's dispersion.", "check_against_measurements": {"summary": "Against measurements on dense films and bulk glasses of oxides and oxynitrides, this method's mean error, and its root-mean-square error in a change, were: density 1% low and 5% (45 cases); Young's modulus 18% low and 21% (29 cases); index 1% high and 3% (34 cases); dielectric constant κ 3% low and 37% (76 cases); Tauc gap 13% low and 23% (31 cases, and 1 with no value). Over amorphous materials of all sorts, they were 1% high and 2% for 50 bond lengths, and 1% high and 13% for 53 coordination numbers. No formation energy or thermal conductivity was compared.", "properties": {"density": {"bar": "met", "least_change_taken_as_resolved": "12%"}, "Young's modulus": {"bar": "missed, with an error in a change of 21% (23% among films), against a bar of 11% and 64% for predicting no change", "least_change_taken_as_resolved": "26%"}, "refractive index": {"bar": "missed, with an error in a change of 4.1% among films, against a bar of 3.5% and 19% for predicting no change", "least_change_taken_as_resolved": "7%"}, "dielectric constant κ": {"bar": "missed, with an error in a change of 37% (45% among films), against a bar of 15% and 90% for predicting no change", "least_change_taken_as_resolved": "45%"}, "Tauc gap": {"bar": "missed, with an error in a change of 23%, against a bar of 9% and 39% for predicting no change", "least_change_taken_as_resolved": "26%"}, "mean bond length": {"bar": "missed, with an error in a change of 2.7% among films, against a bar of 2% and 22% for predicting no change", "least_change_taken_as_resolved": "4%"}, "mean coordination number": {"bar": "missed, with an error in a change of 13% (15% among films), against a bar of 10% and 69% for predicting no change", "least_change_taken_as_resolved": "17%"}}}, "atoms_in_the_cell": {"Al": 21, "N": 31, "O": 29, "Si": 22}, "density_g_per_cm3": 2.969, "youngs_modulus_gpa": 179.959, "mean_coordination": 4.093, "mean_bond_length_angstrom": 1.778, "formation_energy_ev_per_atom": -2.011, "static_dielectric_constant": 8.332, "refractive_index": 1.846, "tauc_gap_ev": 5.097, "bulk_modulus_gpa": 116.944, "shear_modulus_gpa": 72.359, "electronic_dielectric_constant": 3.331, "hse06_gap_between_levels_at_gamma_ev": 4.451, "failures": [], "structure_from_the_learned_potential": {"cubic_cell_side_angstrom": 10.543, "positions_angstrom": {"Al": [[4.417, 5.334, 6.569], [9.733, 4.747, 6.054], [4.442, 10.065, 3.985], [3.932, 2.24, 3.167], [0.544, 7.103, 4.63], [7.291, 9.884, 4.236], [6.777, 1.804, 2.642], [0.696, 7.736, 9.347], [2.99, 3.655, 0.547], [7.926, 2.971, 10.332], [3.466, 6.437, 9.64], [1.103, 5.51, 0.976], [1.666, 9.965, 5.094], [2.462, 9.577, 9.961], [9.684, 7.271, 1.507], [6.744, 4.952, 1.861], [9.773, 10.491, 2.708], [5.63, 2.442, 10.402], [7.421, 10.328, 1.101], [6.43, 6.848, 5.059], [8.885, 1.613, 6.134]], "N": [[2.925, 10.088, 1.087], [10.479, 6.466, 3.014], [9.322, 4.283, 4.373], [2.893, 5.822, 3.614], [3.21, 0.348, 5.092], [4.08, 8.425, 3.257], [6.765, 3.577, 3.178], [4.869, 2.468, 4.745], [8.423, 10.493, 10.105], [0.58, 9.648, 9.464], [6.986, 1.778, 0.886], [9.493, 9.095, 1.468], [0.093, 6.698, 0.11], [5.736, 10.323, 5.38], [9.667, 2.968, 9.957], [5.856, 9.164, 1.216], [6.611, 4.327, 0.05], [6.956, 2.21, 8.883], [1.251, 3.698, 0.864], [0.967, 5.556, 5.741], [5.42, 6.253, 2.248], [6.819, 7.817, 6.601], [4.99, 0.797, 2.57], [7.959, 0.331, 2.907], [4.75, 1.781, 7.399], [2.798, 0.133, 8.543], [0.267, 0.815, 1.1], [3.899, 2.764, 9.842], [8.26, 10.143, 5.81], [0.586, 10.136, 6.608], [3.007, 5.614, 0.699]], "O": [[0.872, 4.441, 8.271], [9.97, 8.31, 5.128], [4.927, 0.542, 10.121], [4.019, 3.784, 2.137], [5.742, 4.456, 7.904], [5.147, 6.471, 9.498], [3.22, 4.284, 5.832], [2.401, 1.753, 2.512], [8.347, 5.776, 1.886], [8.979, 0.966, 7.76], [2.547, 7.891, 9.634], [9.757, 2.823, 2.258], [0.853, 7.076, 7.783], [6.594, 8.303, 3.709], [9.658, 3.208, 6.981], [1.312, 3.466, 4.039], [7.922, 6.378, 4.34], [4.435, 6.943, 5.562], [9.131, 8.402, 7.743], [8.828, 5.918, 6.839], [9.864, 1.683, 4.632], [7.593, 6.382, 8.931], [0.894, 1.805, 8.334], [3.121, 5.769, 7.903], [2.036, 8.111, 4.882], [5.869, 5.03, 5.413], [6.645, 10.176, 8.068], [7.077, 2.774, 6.116], [0.96, 10.246, 3.351]], "Si": [[3.401, 7.338, 4.335], [3.915, 1.332, 8.893], [0.032, 2.593, 0.839], [1.506, 5.686, 7.419], [5.532, 7.985, 2.424], [4.539, 1.15, 5.802], [10.257, 3.042, 3.803], [4.639, 10.397, 1.12], [10.483, 3.096, 8.443], [1.766, 0.403, 1.988], [7.758, 0.63, 8.738], [1.133, 0.21, 8.108], [3.874, 5.482, 2.197], [2.116, 4.687, 4.744], [8.084, 7.125, 7.546], [6.754, 9.531, 6.595], [6.328, 5.44, 9.312], [6.136, 2.825, 7.549], [9.662, 9.245, 6.404], [8.999, 5.658, 3.437], [6.181, 3.549, 4.744], [9.953, 10.081, 0.115]]}}, "structure_relaxed_by_dft": {"cubic_cell_side_angstrom": 10.522, "positions_angstrom": {"Al": [[4.413, 5.33, 6.561], [9.712, 4.738, 6.044], [4.432, 10.052, 3.97], [3.922, 2.238, 3.157], [0.545, 7.092, 4.603], [7.272, 9.863, 4.231], [6.756, 1.795, 2.625], [0.689, 7.72, 9.319], [2.981, 3.663, 0.543], [7.909, 2.964, 10.324], [3.463, 6.426, 9.617], [1.086, 5.518, 1.012], [1.655, 9.943, 5.081], [2.465, 9.555, 9.927], [9.638, 7.25, 1.488], [6.726, 4.935, 1.856], [9.75, 10.464, 2.72], [5.615, 2.423, 10.389], [7.429, 10.271, 1.104], [6.426, 6.835, 5.052], [8.856, 1.61, 6.121]], "N": [[2.918, 10.06, 1.078], [10.477, 6.435, 2.983], [9.294, 4.267, 4.367], [2.887, 5.81, 3.614], [3.192, 0.356, 5.073], [4.068, 8.41, 3.243], [6.753, 3.568, 3.162], [4.858, 2.468, 4.734], [8.401, 10.453, 10.076], [0.583, 9.633, 9.442], [6.978, 1.753, 0.873], [9.45, 9.078, 1.472], [0.085, 6.685, 0.103], [5.713, 10.299, 5.372], [9.648, 2.953, 9.933], [5.851, 9.142, 1.211], [6.593, 4.309, 0.054], [6.946, 2.209, 8.866], [1.248, 3.706, 0.87], [0.963, 5.547, 5.722], [5.408, 6.235, 2.249], [6.799, 7.795, 6.604], [4.976, 0.794, 2.563], [7.942, 0.329, 2.904], [4.737, 1.793, 7.381], [2.8, 0.125, 8.504], [0.265, 0.812, 1.104], [3.893, 2.773, 9.814], [8.233, 10.122, 5.805], [0.582, 10.115, 6.591], [2.996, 5.619, 0.703]], "O": [[0.88, 4.433, 8.251], [9.95, 8.299, 5.1], [4.904, 0.55, 10.102], [4.006, 3.777, 2.135], [5.751, 4.463, 7.89], [5.143, 6.464, 9.481], [3.213, 4.269, 5.834], [2.397, 1.747, 2.5], [8.319, 5.781, 1.879], [8.971, 0.962, 7.742], [2.539, 7.873, 9.606], [9.734, 2.825, 2.251], [0.859, 7.073, 7.75], [6.576, 8.282, 3.705], [9.641, 3.199, 6.962], [1.31, 3.446, 4.041], [7.921, 6.376, 4.335], [4.429, 6.934, 5.556], [9.119, 8.384, 7.729], [8.8, 5.891, 6.839], [9.845, 1.664, 4.623], [7.59, 6.38, 8.937], [0.912, 1.807, 8.322], [3.126, 5.759, 7.887], [2.029, 8.097, 4.874], [5.863, 5.025, 5.399], [6.621, 10.166, 8.051], [7.067, 2.756, 6.1], [0.959, 10.213, 3.342]], "Si": [[3.397, 7.328, 4.329], [3.899, 1.337, 8.866], [0.039, 2.595, 0.837], [1.51, 5.677, 7.395], [5.521, 7.963, 2.418], [4.519, 1.153, 5.791], [10.232, 3.027, 3.798], [4.631, 10.373, 1.117], [10.463, 3.089, 8.427], [1.762, 0.397, 1.981], [7.745, 0.633, 8.719], [1.131, 0.209, 8.085], [3.86, 5.476, 2.192], [2.116, 4.671, 4.737], [8.067, 7.11, 7.542], [6.729, 9.508, 6.586], [6.324, 5.43, 9.306], [6.127, 2.824, 7.537], [9.638, 9.232, 6.384], [8.989, 5.644, 3.428], [6.173, 3.541, 4.727], [9.929, 10.058, 0.114]]}}, "run_times": ["melt and quench on the learned potential PET-MAD-S 1.6 (with VASP's single points, to correct its pressure), 6 runs (96 to 103 atoms): 2,871 to 7,019 s each on 4 vCPUs (AMD EPYC, Intel Xeon).", "r²SCAN+rVV10 relaxation in VASP, 6 runs (96 to 103 atoms): 281 to 819 s each on 16 vCPUs (AMD EPYC, Intel Xeon).", "r²SCAN response to a field in VASP, 4 runs (96 to 103 atoms): 570 to 1,019 s each on 16 vCPUs (AMD EPYC, Intel Xeon).", "r²SCAN+rVV10 force constants in VASP, 4 runs (96 to 103 atoms): 394 to 610 s each on 16 vCPUs (AMD EPYC).", "r²SCAN+rVV10 elastic constants in VASP, 6 runs (96 to 103 atoms): 506 to 868 s each on 16 vCPUs (AMD EPYC, Intel Xeon).", "HSE06 levels in VASP, 4 runs (96 to 103 atoms): 110 to 136 s each on 16 vCPUs (AMD EPYC).", "r²SCAN optical spectrum in VASP, 4 runs (96 to 103 atoms): 347 to 608 s each on 16 vCPUs (AMD EPYC)."]}